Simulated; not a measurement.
{"formula": "Na5LiMn2(CO3)2(PO4)2", "space_group": "Pm", "property": "relaxed structure and formation energy", "method": {"name": "r²SCAN+U (U = 1.7 eV on Mn)", "program": "dft", "known_error": "On oxides and halides with a U in our tests, it missed measured formation enthalpies by 0.03 eV per atom and volumes by 1% on average. Its competing phases and elements may have used any of our builds. Put on one zero, their energies agreed within 0.13 meV per atom in nine of ten, but about one magnetic run in fifty ended in another state."}, "notes": ["A learned potential took the relaxation's first steps, and DFT finished it. No distortion of lower symmetry was looked for, except any that an order of spins or orbitals brings, so the crystal may be unstable against one.", "The hull is built from a list of measured and predicted phases of these elements, in the same method. Most of those were relaxed by a learned potential and then loosely by DFT, which in a few left the potential's cell as it was.", "The energies of the metals with a U, and of O₂, F₂ and Cl₂, each have a shift that is fitted to measured formation enthalpies.", "A label such as Na1 counts that element's sites, in the structure's order.", "The relaxed crystal is itself among the listed phases, one from the Materials Project.", "Its gap is called direct or indirect in the zone of the magnetic cell, which is twice as large as the crystal's primitive cell and folds its bands.", "In our tests on oxides of divalent Mn or Ni, the gap in r²SCAN with a U was mostly too narrow, by up to 1.8 eV.", "r²SCAN+U can choose the wrong magnetic order, or give one to a crystal that really has none."], "structure": {"cell": {"a": 5.081, "b": 6.744, "c": 8.894, "beta": 90.98}, "sites": [["Na", "1a", 0, 0, 0], ["Na", "2c", 0.0194, 0.2515, 0.6626], ["Na", "2c", 0.5102, 0.2502, 0.1696], ["Li", "1b", 0.5349, 0.5, 0.8069], ["Mn", "1a", 0.5419, 0, 0.5549], ["Mn", "1b", 0.9876, 0.5, 0.282], ["C", "1a", 0.4987, 0, 0.8541], ["C", "1b", 0.0492, 0.5, 0.9629], ["P", "1a", 0.054, 0, 0.3267], ["P", "1b", 0.4742, 0.5, 0.5084], ["O", "1a", 0.2929, 0, 0.7671], ["O", "1a", 0.3587, 0, 0.3422], ["O", "1a", 0.4744, 0, 0.9974], ["O", "1a", 0.7279, 0, 0.7945], ["O", "1a", 0.9406, 0, 0.4858], ["O", "1b", 0.1495, 0.5, 0.8311], ["O", "1b", 0.1705, 0.5, 0.4909], ["O", "1b", 0.2064, 0.5, 0.079], ["O", "1b", 0.59, 0.5, 0.3494], ["O", "1b", 0.7977, 0.5, 0.9799], ["O", "2c", 0.5609, 0.3186, 0.6027], ["O", "2c", 0.9664, 0.1837, 0.235]], "relaxed_in": "r²SCAN+U (U = 1.7 eV on Mn)", "before_relaxation": {"source": "a calculated one from the Materials Project", "space_group": "Pm", "cell": {"a": 5.195, "b": 6.856, "c": 8.988, "beta": 91.48}, "sites": [["Na", "1a", 0, 0, 0], ["Na", "2c", 0.0196, 0.254, 0.6595], ["Na", "2c", 0.507, 0.2475, 0.1718], ["Li", "1b", 0.5322, 0.5, 0.8061], ["Mn", "1a", 0.543, 0, 0.5567], ["Mn", "1b", 0.9853, 0.5, 0.2802], ["C", "1a", 0.495, 0, 0.8541], ["C", "1b", 0.0474, 0.5, 0.962], ["P", "1a", 0.0488, 0, 0.3278], ["P", "1b", 0.4775, 0.5, 0.5069], ["O", "1a", 0.2933, 0, 0.7644], ["O", "1a", 0.3496, 0, 0.3458], ["O", "1a", 0.4677, 0, 0.9969], ["O", "1a", 0.7226, 0, 0.7969], ["O", "1a", 0.9342, 0, 0.4854], ["O", "1b", 0.1478, 0.5, 0.831], ["O", "1b", 0.1779, 0.5, 0.4872], ["O", "1b", 0.2025, 0.5, 0.0793], ["O", "1b", 0.5942, 0.5, 0.3491], ["O", "1b", 0.7992, 0.5, 0.9776], ["O", "2c", 0.5624, 0.3198, 0.6018], ["O", "2c", 0.9632, 0.1826, 0.2357]]}}, "values": {"formation_energy_eV_per_atom": -2.258, "energy_above_hull_meV_per_atom": 12, "band_gap_eV": 4.0, "gap_is_direct": false, "least_direct_gap_eV": 4.03, "density_g_per_cm3": 2.95, "volume_Å3_per_atom": 11.72, "magnetic_order": "antiferromagnetic", "kind_of_order_is_decided_in_this_method": true, "net_moment_μB_per_formula_unit": 0.0, "dimensions_of_bonding": 3, "is_polar": true, "nearest_neighbours_Å": {"C–O": 1.28, "P–O": 1.54, "Li–O": 1.97, "Mn–O": 2.06, "Na–O": 2.27}, "neighbours": {"Na1": "6 O at 2.27 to 2.67 Å", "Na2": "7 O at 2.34 to 2.85 Å [distorted NaO₇ pentagonal bipyramid]", "Na3": "7 O (5 at 2.28 to 2.42 and 2 at 2.81 to 2.87 Å)", "Li": "4 O (1 at 1.97, 1 at 2.02 and 2 at 2.20 Å) [LiO₄, with angles of 68, 99, 124 and 126°]", "Mn1": "6 O at 2.09 to 2.32 Å [MnO₆ octahedron, uneven bonds, angles 58 to 120°]", "Mn2": "5 O at 2.06 to 2.18 Å [distorted MnO₅ square pyramid; 1 more O at 2.84 Å]", "C1 and C2": "3 O at 1.28 to 1.29 Å", "P1 and P2": "4 O at 1.54 to 1.55 Å", "O1": "1 C at 1.29 Å, 1 Mn at 2.29 Å and 3 Na (2 at 2.37 and 1 at 2.57 Å)", "O2, O5, O7 and O9": "1 P at 1.54 to 1.55 Å, 1 Mn at 2.06 to 2.13 Å and 2 Na at 2.34 to 2.42 Å", "O3": "1 C at 1.28 Å and 4 Na (2 at 2.28, 1 at 2.41 and 1 at 2.67 Å)", "O4": "1 C at 1.29 Å, 3 Na (1 at 2.27 and 2 at 2.55 Å) and 1 Mn at 2.32 Å", "O6": "1 C at 1.29 Å, 1 Li at 1.97 Å and 2 Na at 2.34 Å", "O8": "1 C at 1.29 Å, 1 Mn at 2.14 Å (C–O–Mn 111°) and 2 Na at 2.41 Å", "O10": "1 C at 1.29 Å, 1 Li at 2.02 Å and 2 Na at 2.81 Å", "O11": "1 P at 1.54 Å, 1 Mn at 2.19 Å, 1 Li at 2.20 Å and 2 Na at 2.42 and 2.85 Å", "O12": "1 P at 1.54 Å, 1 Mn at 2.18 Å and 3 Na (1 at 2.42, 1 at 2.44 and 1 at 2.87 Å)"}, "shortest_distances_of_other_pairs_Å": {"Na–C": 2.84, "Na–P": 2.91, "Na–Mn": 3.1, "Na–Li": 3.26, "Na–Na": 3.35}, "lowest_mixture_of_other_formulas": [{"formula": "Na3Mn(CO3)(PO4)", "space_group": "P2_1/m", "share_of_atoms": 0.833, "formation_energy_eV_per_atom": -2.254, "structure_is_from": "the Materials Project"}, {"formula": "Li3PO4", "space_group": "Pmn2_1", "share_of_atoms": 0.103, "formation_energy_eV_per_atom": -2.662, "structure_is_from": "the Materials Project"}, {"formula": "MnCO3", "space_group": "R-3c", "share_of_atoms": 0.064, "formation_energy_eV_per_atom": -1.855, "structure_is_from": "the Materials Project"}], "energy_above_that_mixture_meV_per_atom": 12}, "notes_on_the_results": {"notes": ["Through its 6 O, Na1 shares edges with 6 Na, 2 C and 1 P, and corners with 2 Na (Na–O–Na 179°) and 4 Mn. Through its 7 O, Na2 shares faces with 1 Na and 1 Mn, edges with 2 Na, 1 Li, 1 Mn and 1 P, and corners with 2 Na, 1 Li, 1 Mn, 3 C and 2 P. Through its 7 O, Na3 shares a face with 1 Na, edges with 3 Na, 2 Mn and 1 P, and corners with 2 Na, 1 Li, 1 Mn, 3 C and 2 P. Through its 4 O, Li shares edges with 2 Na and 1 P, and corners with 4 Na, 2 Mn and 2 C. Through its 6 O, Mn1 shares faces with 2 Na, edges with 2 Na and 1 C, and corners with 4 Na, 2 Li and 4 P. Through its 5 O, Mn2 shares edges with 4 Na, and corners with 4 Na, 1 C and 4 P. Through its 3 O, C1 shares edges with 2 Na and 1 Mn, and corners with 6 Na. Through its 3 O, C2 shares corners with 6 Na, 2 Li and 1 Mn. Through its 4 O, P1 shares edges with 3 Na, and corners with 4 Na and 4 Mn. Through its 4 O, P2 shares edges with 2 Na and 1 Li, and corners with 4 Na and 4 Mn.", "The formation energy is relative to bcc Na, bcc Li, Mn's fitted energy, graphite, black P (measured enthalpies usually start from red P or else from white P, which lies higher) and O₂'s fitted energy.", "Another structure of this formula, one from the Materials Project in space group P2_1, lies 1 meV per atom above the crystal, which counts as a tie, and has nearly the same volume.", "Occupations of the d shells' natural orbitals, out of 1 for each spin, with U = 1.7 eV on Mn: Mn1, majority 1.00 × 3, 0.99 × 2 and minority 0.08 × 2, 0.03, 0.02 × 2; Mn2, majority 1.00 × 2, 0.99 × 3 and minority 0.09, 0.07, 0.03 × 3."]}, "run_times": {"relaxation_and_ground_state": ["The learned potential PET-OMat, first guess at the structure, which DFT may not use (26 atoms): 9 s on 4 vCPUs (AMD EPYC).", "r²SCAN+U single point, 13 runs (spin-polarised): from 11 s (52 atoms, 12 k-points, light settings) to 2.4 min (52 atoms, 72 k-points) on 16 vCPUs (Intel Xeon), summing to 7.2 min.", "r²SCAN+U single point, 4 runs (26 atoms, 24 k-points, spin-polarised, light settings): 21 to 34 s each on 4 vCPUs (Intel Xeon), summing to 2.0 min.", "r²SCAN+U relaxation (26 atoms, 36 k-points, spin-polarised, 7 steps): 31 s on 16 vCPUs (Intel Xeon).", "r²SCAN+U single point with band energies, 2 runs (52 atoms, 72 k-points, spin-polarised): 1.8 min (bands at 22 k-points) and 5.3 min (bands at 89 k-points) on 16 vCPUs (Intel Xeon).", "Together these used 4.1 vCPU-hours."]}}